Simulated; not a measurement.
{"formula": "BaCaGe", "space_group": "Pnma", "property": "lattice thermal conductivity", "of": {"temperature_K": 600}, "method": {"name": "the phonons' Boltzmann equation with three-phonon, four-phonon and isotope scattering, and wave-like tunnelling between branches, on forces from r²SCAN", "program": "The DFT code, phono3py 4.13 and FourPhonon 1.3, with our own scripts for the force constants", "known_error": "In our test of r²SCAN near 300 K on 7 crystals with such strongly damped phonons, it was typically a factor of 1.4 from the measured value, and mostly too low."}, "notes": ["The crystal is taken as perfectly ordered, and any mixing of its elements on one kind of site, as in a solid solution, would usually lower the conductivity, and greatly if their masses differ widely.", "The conductivity is a mean over directions, for the perfect lattice as it is at 0 K, whether or not that survives to this temperature.", "The force constants were fitted to the forces in 118 randomly displaced supercells, with Born charges found by perturbation theory with r²SCAN.", "The strongest bonds set the cubic forces' share, which says little of a loosely held atom.", "The carriers' medians are weighted by the heat that each mode carries, and that of the free path needn't be the product of the other two. These medians follow whichever modes still carry the heat, so more scattering can raise them.", "Branches are counted from the lowest at each wavevector.", "The phonons' mesh has 637 wavevectors, and a listed mode's share of the heat is that of all its equivalent wavevectors together. The modes nearest Γ also stand for the longer waves that the mesh misses, so their shares, and those of the lowest frequencies, depend on the mesh.", "Tunnelling between branches is in the conductivity, and is left out of the shares of the heat and of the medians.", "The grains' walls are taken to scatter every phonon. The values by axis within one grain have the bulk crystal's tunnelling.", "Wavevectors q are in the reciprocal axes of the conventional cell."], "caution": "Some of these results are doubtful; see the notes after them.", "structure": {"cell": {"a": 8.599, "b": 5.093, "c": 9.133}, "sites": [["Ba", "4c", 0.0276, 0.25, 0.1766], ["Ca", "4c", 0.1417, 0.25, 0.5759], ["Ge", "4c", 0.2825, 0.25, 0.8931]], "relaxed_in": "r²SCAN", "starting_structure": "a calculated one from the Materials Project"}, "values": {"conductivity_W_per_m_K": 0.7, "conductivity_by_axis_W_per_m_K": {"a": 0.64, "b": 0.77, "c": 0.7}, "isotopically_pure_conductivity_W_per_m_K": 0.71, "conductivity_in_100_nm_grains_W_per_m_K": 0.58, "conductivity_by_axis_within_one_100_nm_grain_W_per_m_K": {"a": 0.51, "b": 0.64, "c": 0.59}, "frequency_below_which_heat_is_carried_in_100_nm_grains_cm-1": {"50%": 34, "90%": 101}, "percent_of_heat_by_the_lowest_three_branches_in_100_nm_grains": 69, "lattice_thermal_diffusivity_mm2_per_s": 0.57, "isochoric_heat_capacity_MJ_per_m3_K": 1.23, "heat_carriers": {"median_free_path_nm": 16, "median_speed_km_per_s": 1.9, "median_lifetime_ps": 7.0, "percent_of_heat_capacity_that_carries_half_the_heat": 0.59}, "frequency_below_which_heat_is_carried_cm-1": {"50%": 28, "90%": 89}, "percent_of_heat_by_frequency_cm-1": {"0 to 20": 26, "20 to 40": 41, "40 to 60": 14, "60 to 80": 8, "80 to 100": 3, "100 to 120": 4, "over 120": 4}, "percent_of_heat_by_branch": {"1": 25, "2": 21, "3": 29, "4": 2, "5": 2, "6": 1, "7 to 36": 20}, "modes_that_carry_the_most_heat": [{"branch": 3, "at": "q = (0, 1/13, 0)", "equivalent_wavevectors": 2, "frequency_cm-1": 19, "speed_km_per_s": 3.7, "lifetime_ps": 30, "percent_of_heat": 4.0}, {"branch": 3, "at": "q = (1/7, 0, 0)", "equivalent_wavevectors": 2, "frequency_cm-1": 20, "speed_km_per_s": 3.6, "lifetime_ps": 25, "percent_of_heat": 3.6}, {"branch": 3, "at": "q = (0, 0, 1/7)", "equivalent_wavevectors": 2, "frequency_cm-1": 17, "speed_km_per_s": 3.2, "lifetime_ps": 28, "percent_of_heat": 3.0}, {"branch": 3, "at": "q = (1/7, 1/13, 0)", "equivalent_wavevectors": 4, "frequency_cm-1": 28, "speed_km_per_s": 3.6, "lifetime_ps": 13, "percent_of_heat": 3.0}, {"branch": 3, "at": "q = (1/7, 0, 1/7)", "equivalent_wavevectors": 4, "frequency_cm-1": 27, "speed_km_per_s": 3.4, "lifetime_ps": 13, "percent_of_heat": 2.8}, {"branch": 3, "at": "q = (1/7, 1/13, 1/7)", "equivalent_wavevectors": 8, "frequency_cm-1": 34, "speed_km_per_s": 3.4, "lifetime_ps": 7.4, "percent_of_heat": 2.8}, {"branch": 3, "at": "q = (0, 1/13, 1/7)", "equivalent_wavevectors": 4, "frequency_cm-1": 28, "speed_km_per_s": 3.7, "lifetime_ps": 9.2, "percent_of_heat": 2.2}, {"branch": 1, "at": "q = (1/7, 1/13, 0)", "equivalent_wavevectors": 4, "frequency_cm-1": 17, "speed_km_per_s": 2.1, "lifetime_ps": 25, "percent_of_heat": 2.1}], "heat_capacity_weighted_anharmonic_linewidth_percent_of_frequency": 5.1, "cubic_forces_at_classical_thermal_displacements_percent_of_harmonic": 27, "four_phonon_percent_of_heat_carrying_phonons_scattering": 13, "tunnelling_percent_of_conductivity": 18}, "ground_state": {"method": "r²SCAN", "program": "dft", "energy_above_hull_meV_per_atom": 0, "magnetic_order": "none"}, "notes_on_the_results": {"notes": ["The conductivity would be 13% higher without four-phonon scattering, and unchanged in the relaxation-time approximation.", "Our own correction for the longest sound waves, which phono3py's mesh samples poorly, gives 13% of the conductivity.", "Tunnelling isn't calculated again for the mean values without four-phonon scattering, with one isotope of each element and in grains, but is held at 0.13 W/(m K).", "By the fitted force constants, the lowest optical mode at Γ is 50 cm⁻¹, moving the atoms mostly along c, with 91% of its kinetic energy on Ba; and the lowest mode of the waves that double the cell, at q = (1/2, 0, 0), is 34 cm⁻¹, moving the atoms mostly along c, with 64% of its kinetic energy on Ba, 23% on Ge and 13% on Ca. Under 40 cm⁻¹ the fit can be off by tens of cm⁻¹, and can hide a weak instability.", "At 600 K its phonons are strongly damped. Heat then also shifts their frequencies, which is left out, and can change the value by a third or more.", "A separate calculation of its harmonic spectrum, by frozen waves, found no imaginary mode at its own wavevectors.", "The remaining notes are on the crystal's structure and ground state.", "In r²SCAN, a gap as narrow as this crystal's is often half the real one, or less."]}, "run_times": {"this_property": ["Drawing of randomly displaced supercells: 1 s on 4 vCPUs (AMD EPYC).", "r²SCAN single point, 122 runs: from 20 s (60 atoms, 2×2×2 k-mesh) to 1.9 min (60 atoms, 32 k-points) on 16 vCPUs (AMD EPYC), summing to 88 min.", "r²SCAN DFPT permittivity and Born charges with their ground state (12 atoms, 90 k-points, further k-points of its own for the field's response): 1.7 min on 16 vCPUs (AMD EPYC).", "phono3py and FourPhonon, phonon Boltzmann transport with three-phonon scattering and randomly sampled four-phonon processes, after a fit of force constants to given forces (12 atoms, 637 three-phonon q-points): 2.0 min on 16 vCPUs (AMD EPYC).", "Together these used 24 vCPU-hours."]}}